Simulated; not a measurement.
{"formula": "NiCo2Ti3(PO4)6", "space_group": "R3", "property": "relaxed structure and formation energy", "method": {"name": "r²SCAN+U (U = 2.4 eV on Ni, 2.3 eV on Co and 1.4 eV on Ti)", "program": "dft", "known_error": "On oxides and halides with a U in our tests, it missed measured formation enthalpies by 0.03 eV per atom and volumes by 1% on average. Its competing phases and elements may have used any of our builds. Put on one zero, their energies agreed within 0.13 meV per atom in nine of ten, but about one magnetic run in fifty ended in another state."}, "notes": ["A learned potential took the relaxation's first steps, and DFT finished it. No distortion of lower symmetry was looked for, except any that an order of spins or orbitals brings, so the crystal may be unstable against one.", "The hull is built from a list of measured and predicted phases of these elements, in the same method. Most of those were relaxed by a learned potential and then loosely by DFT, which in a few left the potential's cell as it was.", "The energies of the metals with a U, and of O₂, F₂ and Cl₂, each have a shift that is fitted to measured formation enthalpies.", "A label such as Co1 counts that element's sites, in the structure's order.", "The formation energy is relative to Ni's fitted energy, Co's fitted energy, Ti's fitted energy, black P (measured enthalpies usually start from red P or else from white P, which lies higher) and O₂'s fitted energy.", "In our tests on oxides, the gap in r²SCAN with a U missed measured ones by 0.5 eV on average, and was about as often too wide as too narrow.", "r²SCAN+U can choose the wrong magnetic order, or give one to a crystal that really has none."], "caution": "Some of these results are doubtful; see the notes after them.", "values": {"formation_energy_eV_per_atom": -2.53, "energy_above_hull_meV_per_atom": 18, "band_gap_eV": 2.7, "gap_is_direct": false, "least_direct_gap_eV": 2.74, "density_g_per_cm3": 3.41, "volume_Å3_per_atom": 12.04, "magnetic_order": "ferrimagnetic", "kind_of_order_is_decided_in_this_method": false, "net_moment_μB_per_formula_unit": 4.0, "dimensions_of_bonding": 3, "is_polar": true, "nearest_neighbours_Å": {"P–O": 1.48, "Ti–O": 1.86, "Ni–O": 1.97, "Co–O": 2.11}, "neighbours": {"Ni": "6 O (3 at 1.97 and 3 at 2.09 Å) [NiO₆ octahedron, angles 80 to 99°]", "Co1 and Co2": "6 O at 2.11 to 2.18 Å", "Ti1 and Ti2": "6 O at 1.86 to 2.02 Å [TiO₆ octahedron, angles 79 to 97°]", "Ti3": "6 O (3 at 1.86 and 3 at 2.06 Å) [TiO₆ octahedron, uneven bonds, angles 77 to 97°]", "P1 and P2": "4 O at 1.48 to 1.56 Å", "O1": "1 P at 1.48 Å and 1 Ni at 1.97 Å (P–O–Ni 150°)", "O2, O7 and O8": "1 P at 1.55 to 1.56 Å, 1 Ti at 2.01 to 2.06 Å and 1 Co at 2.16 to 2.18 Å", "O3, O5 and O6": "1 P at 1.54 to 1.55 Å and 1 Ti at 1.86 to 1.89 Å (P–O–Ti 155°)", "O4": "1 P at 1.51 Å, 1 Ni at 2.09 Å and 1 Co at 2.11 Å"}, "shortest_distances_of_other_pairs_Å": {"Ni–Co": 2.84, "Co–Ti": 2.95}, "lowest_mixture_of_other_formulas": [{"formula": "CoTi4(PO4)6", "space_group": "R-3", "share_of_atoms": 0.729, "formation_energy_eV_per_atom": -2.745, "structure_is_from": "the Materials Project"}, {"formula": "Co3(PO4)2", "space_group": "P2_1/c", "share_of_atoms": 0.15, "formation_energy_eV_per_atom": -2.041, "structure_is_from": "the Materials Project"}, {"formula": "Ni3(PO4)2", "space_group": "P2_1/c", "share_of_atoms": 0.12, "formation_energy_eV_per_atom": -1.996, "structure_is_from": "the Materials Project"}], "energy_above_that_mixture_meV_per_atom": 18}, "structure": {"cell": {"a": 8.552, "c": 20.526}, "sites": [["Ni", "3a", 0, 0, 0.0014], ["Co", "3a", 0, 0, 0.14], ["Co", "3a", 0, 0, 0.6407], ["Ti", "3a", 0, 0, 0.2847], ["Ti", "3a", 0, 0, 0.497], ["Ti", "3a", 0, 0, 0.7877], ["P", "9b", 0.0005, 0.2944, 0.8945], ["P", "9b", 0.0373, 0.665, 0.0585], ["O", "9b", -0.0018, 0.2022, 0.9558], ["O", "9b", 0.0069, 0.1767, 0.5629], ["O", "9b", 0.0244, 0.8256, 0.4508], ["O", "9b", 0.0241, 0.8327, 0.0699], ["O", "9b", 0.1467, 0.4755, 0.4996], ["O", "9b", 0.1438, 0.6694, 0.9974], ["O", "9b", 0.1712, 0.4834, 0.8844], ["O", "9b", 0.1709, 0.6857, 0.3841]], "relaxed_in": "r²SCAN+U (U = 2.4 eV on Ni, 2.3 eV on Co and 1.4 eV on Ti)", "before_relaxation": {"source": "a calculated one from the Materials Project", "space_group": "R3", "cell": {"a": 8.637, "c": 20.671}, "sites": [["Ni", "3a", 0, 0, 0], ["Co", "3a", 0, 0, 0.1393], ["Co", "3a", 0, 0, 0.6414], ["Ti", "3a", 0, 0, 0.2847], ["Ti", "3a", 0, 0, 0.4983], ["Ti", "3a", 0, 0, 0.7873], ["P", "9b", 0.0009, 0.2945, 0.894], ["P", "9b", 0.0383, 0.6669, 0.0589], ["O", "9b", 0.0029, 0.2034, 0.955], ["O", "9b", 0.0115, 0.1794, 0.5635], ["O", "9b", 0.0151, 0.8196, 0.4519], ["O", "9b", 0.0197, 0.8323, 0.0691], ["O", "9b", 0.146, 0.4758, 0.4989], ["O", "9b", 0.1465, 0.6721, 0.9981], ["O", "9b", 0.1687, 0.4854, 0.8838], ["O", "9b", 0.1706, 0.6881, 0.3845]]}}, "notes_on_the_results": {"notes": ["Through its 6 O, Ni shares a face with 1 Co, and corners with 6 P. Through its 6 O, Co1 shares faces with 1 Ni and 1 Ti, and corners with 6 P. Through its 6 O, Co2 shares faces with 2 Ti, and corners with 6 P. Through its 6 O, each Ti shares a face with 1 Co, and corners with 6 P. Through its 4 O, each P shares corners with 1 Ni, 2 Co and 3 Ti.", "No other structure of this formula was found to lie lower.", "The magnetic order is undecided, since the lowest states are too close to rank with confidence.", "Occupations of the d shells' natural orbitals, out of 1 for each spin, with U = 2.3 eV on Co and 2.4 eV on Ni and 1.4 eV on Ti: Ni, majority 1.00 × 3, 0.99 × 2 and minority 1.00 × 3, 0.11 × 2; Co1, majority 1.00 × 3, 0.99 × 2 and minority 1.00, 0.99, 0.09 × 2, 0.03; Co2, majority 1.00 × 4, 0.99 and minority 1.00, 0.99, 0.09 × 2, 0.02; Ti1, 0.27 × 2, 0.17 × 2, 0.14 in both spins. Other sites are left out.", "The electrons with a U may settle in several states, and this is the lowest that a search found in this cell. The orbitals with a U have less symmetry than the starting structure, and the atoms were free to follow.", "The band gap is indirect, from a point near k = (0.27, 0.13, 1.13) to Γ. Both edges of the gap belong to the majority spin. The least direct gap within one spin lies at a point near k = (0.13, 0.2, 0.13). Here k is in the reciprocal axes of the conventional cell."]}, "run_times": {"relaxation_and_ground_state": ["The learned potential PET-OMat, first guess at the structure, which DFT may not use (36 atoms): 15 s on 4 vCPUs (Intel Xeon).", "r²SCAN+U single point (36 atoms, 3×3×3 k-mesh, spin-polarised): 45 s on 16 vCPUs (AMD EPYC).", "r²SCAN+U search for the lowest filling of the orbitals, 3 runs (36 atoms, spin-polarised, light settings): from 59 s to 11 min (both of those: 8 k-points) on 4 vCPUs (AMD EPYC), summing to 19 min.", "r²SCAN+U single point, 28 runs: from 18 s (36 atoms, 3×3×3 k-mesh, spin-polarised) to 81 s (72 atoms, 18 k-points, spin-polarised, light settings) on 16 vCPUs (AMD EPYC), summing to 24 min.", "r²SCAN+U relaxation, 7 runs (spin-polarised): from 1.8 min (36 atoms, 3×3×3 k-mesh, 6 steps) to 6.4 min (72 atoms, 72 k-points, 2 steps) on 16 vCPUs (AMD EPYC), summing to 24 min.", "r²SCAN+U single point with band energies, 2 runs (36 atoms, 144 k-points, spin-polarised): 2.5 min (bands at 67 k-points) and 3.2 min (bands at 120 k-points) on 16 vCPUs (AMD EPYC).", "Together these used 16 vCPU-hours."]}}